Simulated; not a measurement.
{"material": "Cu(111) on Sr-ended SrZrO₃(101) (orthorhombic perovskite structure)", "family": "metal films on oxides and halides", "design": {"metal": "Cu(111)", "substrate": "SrZrO3(101):Sr"}, "interface": "Cu(111) on Sr-ended SrZrO₃(101) (orthorhombic perovskite structure)", "metal_structure": "fcc", "model": "A clean film on a clean face, at 0 K. It is strained to a common cell with at least six of its atoms to a layer, and never to a smaller one or a multiple of that, even where the two lattices match, so it usually meets the face at many different sites. The work of adhesion is the work to part them, or twice the metal's surface energy if that is less. The contact angle follows from it by the Young–Dupré equation.", "method": "r²SCAN+rVV10 with PAW at 450 eV, in the DFT code. The learned potential PET-MAD searched for the face's reconstruction and the film's placing, and DFT relaxed the lowest that it found, with the ceramic's lower half held and the film's outer layers rigid. There is no dipole correction. Each material's crystal and surface energy, and an insulator's band edges, were calculated once beforehand, and aren't among this design's timed runs.", "check_against_measurements": {"summary": "The work of adhesion was compared with published wetting, mostly read at second hand (Harding 1970, Ogino 1973, Li 1992, Gladkikh 2015, and others). Nearly all is of liquid drops, whose works were divided by 0.78, the median ratio of the liquids' measured tensions to the calculated surface energies. On 46 pairs, changes were 0.73 J/m² off, against 0.84 for predicting none, but changes of substrate alone were no better than predicting none, and Fe, Co and Ni on silica came out about 1 J/m² too low. So the least change is supported only for a change of metal. A single contact angle, fitted to all pairs, does better, at 0.60. Pairs that reacted in the laboratory were left out, though some are allowed here, such as Ti on MgO. The angle was not scored, and the height and the barrier are unchecked. Three pairs that were found later, on Y₂O₃ and BaTiO₃, were missed by 0.4 to 0.6 J/m², and leave those figures nearly as they are. Only 16 of the listed crystals were compared, so the rest are unchecked, as are films of Sb, Bi and compounds.", "properties": {"work of adhesion": {"bar": "missed, with an error in a change of 0.73 J/m² where at most 0.45 was allowed, and 73% of signs right where 80% were needed", "least_change_taken_as_resolved": "0.8 J/m²"}}, "failed": {"a work of adhesion's change between two substrates": "an error in a change of 0.68 J/m², against a bar of 0.45 and 0.60 for predicting no change"}}, "warnings": ["This face's ending names its highest atoms, or an ionic crystal's highest cation, which needn't make up its whole outer plane.", "To fit the cell, the film is strained by over 7% in one direction, far more than a thick film would hold. The work to part is that strained film's, while the metal's surface energy, which sets the contact angle and caps the work of adhesion, is the unstrained one."], "work_of_adhesion_J_per_m2": 0.98, "work_to_part_J_per_m2": 0.98, "work_to_part_before_sides_relax_J_per_m2": 1.52, "work_to_part_by_PET_MAD_J_per_m2": 0.79, "contact_angle_degrees": 118, "metal_surface_energy_J_per_m2": 1.85, "ceramic_surface_energy_mean_of_both_faces_J_per_m2": 1.44, "first_layer_above_highest_ceramic_atom_angstrom": 2.42, "first_layer_to_nearest_ceramic_atom": {"Cu–Sr": {"least_angstrom": 2.93, "mean_angstrom": 3.21}, "Cu–O": {"least_angstrom": 2.02, "mean_angstrom": 3.02}, "Cu–Zr": {"least_angstrom": 4.03, "mean_angstrom": 4.85}}, "in_the_top_angstrom_of_a_cell_of_the_bare_face": "4 O and 4 Sr", "area_angstrom2": 67.2, "film_principal_strains": [0.0839, -0.0596], "angle_as_laid_between_film_shortest_in_plane_bond_and_face_shortest_repeat_degrees": 0.0, "k_mesh": [3, 3, 1], "electron_barrier_with_HSE06_edges_eV": 1.87, "ceramic_HSE06_gap_on_its_mesh_eV": 5.34, "barrier_range_over_the_middle_atoms_eV": 0.77, "barrier_definition": "The bulk's HSE06 conduction edge, lined up on the electrostatic potential at the slab's middle atoms, less the slab's r²SCAN+rVV10 Fermi level. The range is the span of those atoms' line-ups. That span is between single sites of a thin, relaxed slab, and isn't the mean's error. In 173 test designs the innermost atoms alone moved the mean by at most about 0.25 eV.", "bulk_HSE06_and_r2SCAN_edges_seconds_on_16_CPUs": 61, "crystals": ["SrZrO₃ is indexed in Pnma, with a = 5.824 Å, b = 8.187 Å, c = 5.776 Å, as DFT relaxed it. It started from the Crystallography Open Database's entry 1528398, which PET-MAD relaxed first."], "structure_relaxed_by_PET_MAD": {"cell_angstrom": [[0.0, -8.187, 0.0], [8.203, 0.0, 0.0], [0.0, 0.0, 26.265]], "elements": ["Sr", "Sr", "O", "O", "O", "O", "Sr", "Sr", "O", "O", "O", "O", "Zr", "Zr", "Zr", "Zr", "O", "O", "O", "O", "Sr", "Sr", "O", "O", "O", "O", "Sr", "Sr", "O", "O", "O", "O", "Zr", "Zr", "Zr", "Zr", "O", "O", "O", "O", "Cu", "Cu", "Cu", "Cu", "Cu", "Cu", "Cu", "Cu", "Cu", "Cu", "Cu", "Cu", "Cu", "Cu", "Cu", "Cu", "Cu", "Cu", "Cu", "Cu", "Cu", "Cu", "Cu", "Cu", "Cu", "Cu", "Cu", "Cu", "Cu", "Cu", "Cu", "Cu", "Cu", "Cu", "Cu", "Cu", "Cu", "Cu", "Cu", "Cu", "Cu", "Cu", "Cu", "Cu", "Cu", "Cu", "Cu", "Cu"], "positions_angstrom": [[6.296, -6.134, 11.98], [1.952, -6.146, 12.009], [4.315, -3.717, 12.033], [4.304, -0.373, 12.033], [8.056, -4.257, 12.068], [8.067, -8.012, 12.068], [2.279, -2.052, 11.802], [6.263, -2.047, 11.794], [0.297, -2.045, 10.289], [2.111, -4.441, 10.229], [2.111, -7.835, 10.219], [4.525, -6.14, 10.219], [0.075, -0.02, 10.012], [0.075, -4.07, 10.011], [4.164, -8.2, 10.015], [4.165, -4.08, 10.015], [3.778, -2.046, 9.689], [6.216, -3.788, 9.742], [6.216, -0.307, 9.745], [7.983, -6.139, 9.739], [2.035, -6.141, 8.07], [6.082, -6.141, 8.014], [0.383, -3.769, 7.916], [0.383, -0.325, 7.916], [3.889, -4.418, 7.914], [3.889, -7.863, 7.914], [6.393, -2.047, 7.815], [2.253, -2.051, 7.576], [4.343, -2.051, 6.148], [6.255, -4.208, 6.286], [6.254, -8.082, 6.282], [0.217, -6.143, 6.198], [4.196, -8.124, 5.964], [0.126, -0.016, 5.985], [0.12, -4.082, 5.985], [4.192, -4.167, 5.963], [8.1, -2.052, 5.69], [2.16, -3.95, 5.731], [2.164, -0.163, 5.724], [4.224, -6.146, 5.5], [6.258, -10.229, 14.757], [8.255, -11.772, 14.003], [2.069, -10.234, 14.744], [4.208, -11.704, 14.054], [6.22, -12.929, 14.831], [8.309, -14.33, 14.749], [2.145, -12.865, 14.805], [4.162, -14.328, 14.647], [6.22, -7.542, 14.83], [8.259, -8.698, 14.0], [2.145, -7.601, 14.808], [4.205, -8.764, 14.053], [6.184, -8.924, 16.786], [8.256, -10.228, 16.212], [2.113, -8.929, 16.789], [4.15, -10.232, 16.195], [6.184, -11.539, 16.784], [8.25, -12.819, 16.59], [2.112, -11.536, 16.789], [4.148, -12.871, 16.574], [6.213, -14.327, 16.761], [8.25, -7.642, 16.599], [2.07, -14.325, 16.726], [4.148, -7.591, 16.577], [5.762, -7.503, 18.709], [7.812, -8.867, 18.709], [1.66, -7.503, 18.709], [3.711, -8.867, 18.709], [5.762, -10.232, 18.709], [7.812, -11.596, 18.709], [1.66, -10.232, 18.709], [3.711, -11.596, 18.709], [5.762, -12.961, 18.709], [7.812, -14.326, 18.709], [1.66, -12.961, 18.709], [3.711, -14.326, 18.709], [7.129, -10.232, 20.765], [9.179, -11.596, 20.765], [3.027, -10.232, 20.765], [5.078, -11.596, 20.765], [7.129, -12.961, 20.765], [9.179, -14.326, 20.765], [3.027, -12.961, 20.765], [5.078, -14.326, 20.765], [7.129, -7.503, 20.765], [9.179, -8.867, 20.765], [3.027, -7.503, 20.765], [5.078, -8.867, 20.765]]}, "structure_relaxed_by_DFT": {"cell_angstrom": [[0.0, -8.187, 0.0], [8.203, 0.0, 0.0], [0.0, 0.0, 26.265]], "elements": ["Sr", "Sr", "O", "O", "O", "O", "Sr", "Sr", "O", "O", "O", "O", "Zr", "Zr", "Zr", "Zr", "O", "O", "O", "O", "Sr", "Sr", "O", "O", "O", "O", "Sr", "Sr", "O", "O", "O", "O", "Zr", "Zr", "Zr", "Zr", "O", "O", "O", "O", "Cu", "Cu", "Cu", "Cu", "Cu", "Cu", "Cu", "Cu", "Cu", "Cu", "Cu", "Cu", "Cu", "Cu", "Cu", "Cu", "Cu", "Cu", "Cu", "Cu", "Cu", "Cu", "Cu", "Cu", "Cu", "Cu", "Cu", "Cu", "Cu", "Cu", "Cu", "Cu", "Cu", "Cu", "Cu", "Cu", "Cu", "Cu", "Cu", "Cu", "Cu", "Cu", "Cu", "Cu", "Cu", "Cu", "Cu", "Cu"], "positions_angstrom": [[6.318, -6.141, 11.936], [1.974, -6.142, 11.979], [4.301, -3.69, 12.027], [4.3, -0.405, 12.027], [8.064, -4.251, 12.071], [8.065, -8.03, 12.072], [2.286, -2.048, 11.785], [6.273, -2.048, 11.779], [0.298, -2.047, 10.284], [2.111, -4.441, 10.222], [2.111, -7.842, 10.221], [4.507, -6.141, 10.239], [0.081, -0.026, 10.005], [0.08, -4.069, 10.004], [4.166, -8.206, 10.007], [4.166, -4.077, 10.007], [3.783, -2.048, 9.676], [6.216, -3.795, 9.756], [6.216, -0.301, 9.755], [7.978, -6.141, 9.767], [2.035, -6.141, 8.07], [6.082, -6.141, 8.014], [0.383, -3.769, 7.916], [0.383, -0.325, 7.916], [3.889, -4.418, 7.914], [3.889, -7.863, 7.914], [6.393, -2.047, 7.815], [2.253, -2.051, 7.576], [4.343, -2.051, 6.148], [6.255, -4.208, 6.286], [6.254, -8.082, 6.282], [0.217, -6.143, 6.198], [4.196, -8.124, 5.964], [0.126, -0.016, 5.985], [0.12, -4.082, 5.985], [4.192, -4.167, 5.963], [8.1, -2.052, 5.69], [2.16, -3.95, 5.731], [2.164, -0.163, 5.724], [4.224, -6.146, 5.5], [6.249, -10.234, 14.72], [8.258, -11.773, 14.009], [2.066, -10.234, 14.703], [4.196, -11.708, 14.042], [6.216, -12.932, 14.769], [8.3, -14.327, 14.687], [2.141, -12.89, 14.754], [4.166, -14.328, 14.612], [6.215, -7.536, 14.769], [8.258, -8.695, 14.01], [2.142, -7.578, 14.754], [4.196, -8.76, 14.042], [6.18, -8.916, 16.71], [8.244, -10.235, 16.232], [2.091, -8.921, 16.712], [4.14, -10.234, 16.225], [6.18, -11.552, 16.71], [8.24, -12.847, 16.543], [2.091, -11.546, 16.712], [4.136, -12.867, 16.523], [6.191, -14.328, 16.686], [8.24, -7.621, 16.541], [2.074, -14.328, 16.664], [4.137, -7.601, 16.522], [5.765, -7.504, 18.625], [7.816, -8.868, 18.625], [1.664, -7.504, 18.625], [3.714, -8.868, 18.625], [5.765, -10.233, 18.625], [7.816, -11.597, 18.625], [1.664, -10.233, 18.625], [3.714, -11.597, 18.625], [5.765, -12.962, 18.625], [7.816, -14.326, 18.625], [1.664, -12.962, 18.625], [3.714, -14.326, 18.625], [7.132, -10.233, 20.681], [9.183, -11.597, 20.681], [3.031, -10.233, 20.681], [5.082, -11.597, 20.681], [7.132, -12.962, 20.681], [9.183, -14.326, 20.681], [3.031, -12.962, 20.681], [5.082, -14.326, 20.681], [7.132, -7.504, 20.681], [9.183, -8.868, 20.681], [3.031, -7.504, 20.681], [5.082, -8.868, 20.681]]}, "run_times": ["search of a film's placings with PET-MAD (88 atoms): 94 s on 16 vCPUs (AMD EPYC).", "r²SCAN+rVV10 relaxation of a slab, 5 runs (40 to 88 atoms): 25 to 308 s each on 16 vCPUs (AMD EPYC).", "r²SCAN+rVV10 levels of a slab (88 atoms): 73 s on 16 vCPUs (AMD EPYC)."]}